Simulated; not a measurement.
{"formula": "CsCoScTe3", "space_group": "Cmcm", "property": "band gap", "method": {"name": "HSE06, without phonons or spin–orbit coupling, but for the values that name the coupling", "program": "dft", "known_error": "In our tests on 44 magnetic insulators of 3d metals, HSE06 missed the measured gap, mostly an edge of absorption, by 0.7 eV on average, and was usually too wide."}, "notes": ["Whether the gap is direct is judged in the zone of the magnetic cell, which is twice as large as the crystal's primitive cell and folds its bands.", "HSE06 can open a false gap in a magnetic chalcogenide, pnictide or intermetallic compound of V, Cr, Fe, Co or Ni that is really a metal, or make a real gap far too wide: in one of our tests three times the measured one.", "That is with the moments along c, and is only an estimate, since a magnet's band edges may be other states in the two methods.", "The remaining notes are on the crystal's structure and ground state.", "r²SCAN's large moments can open a gap in a chalcogenide or pnictide of Fe, Co or Ni that is really a metal, as FeSe is, though a real gap may also be over twice as wide.", "r²SCAN+rVV10 can choose the wrong magnetic order, or give one to a crystal that really has none.", "r²SCAN puts the magnetic metals Cr, Fe and Co too low in energy beside many of their compounds, so this crystal's energy above the hull may be too high."], "structure": {"cell": {"a": 4.201, "b": 16.836, "c": 11.101}, "sites": [["Cs", "4c", 0, 0.2556, 0.25], ["Co", "4c", 0, 0.5354, 0.25], ["Sc", "4a", 0, 0, 0], ["Te", "4c", 0, 0.9435, 0.25], ["Te", "8f", 0, 0.3831, 0.5539]], "relaxed_in": "r²SCAN+rVV10", "starting_structure": "a calculated one from the Alexandria database"}, "values": {"band_gap_eV": 1.6, "gap_type": "indirect", "least_direct_gap_eV": 1.68, "band_gap_with_spin_orbit_eV": 1.58}, "ground_state": {"method": "r²SCAN+rVV10", "program": "dft", "energy_above_hull_meV_per_atom": 27, "band_gap_eV": 0.62, "band_gap_with_spin_orbit_eV": 0.6, "magnetic_order": "antiferromagnetic"}, "notes_on_the_results": {"notes": ["The gap with spin–orbit coupling is HSE06's, less the 0.02 eV that the coupling takes from the gap in r²SCAN+rVV10 on this structure."]}, "run_times": {"this_property": ["HSE06 single point with band energies (24 atoms, 8 k-points, bands at 8 k-points, spin-polarised): 2.6 min on 32 vCPUs (Intel Xeon)."]}}